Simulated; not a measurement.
{"formula": "Al4Sb3As", "space_group": "P-43m", "property": "orbital make-up of the electronic states", "method": {"name": "r²SCAN+rVV10, with Löwdin's projections of the states", "program": "our DFT code", "known_error": "In our tests on 61 crystals, our DFT code and VASP agreed within 0.05 eV on a centre and 1 point on a share nine times in ten, but another choice of orbitals often changes a share by 10 to 60% of itself, and typically moves a centre by 0.1 eV, or by 0.3 for an early metal's d and 0.7 for a metal's p."}, "notes": ["Our DFT code projects the states on free atoms' orbitals, made orthogonal by Löwdin's method, and our own script averages over energy, so counts and shares are approximate.", "A shell's centre is the mean energy of the middle 80% of its filled states, over all its element's atoms, and its marks are the means around their 10% and 90% points. Its count includes its share of the bonds, so a formally empty shell has one too.", "Energies are from the valence-band top, and states are counted down to −17 eV. A shell may have gaps between its marks, so its centre is a mean and needn't be a level. Weight in a distant band can pull a mark far out, and the centre too.", "The shares of the highest filled and the lowest empty state are means over any states that are degenerate with them. Those within 0.3 eV can differ, since a flatter band nearby can outweigh that state.", "These states are calculated without spin–orbit coupling, which would split Sb 5p.", "The remaining notes are on the crystal's structure and ground state.", "Without spin–orbit coupling, a narrow gap in r²SCAN+rVV10 of a compound of Sb, Te, Hg or Tl can be too wide as well as too narrow.", "With spin–orbit coupling a gap in r²SCAN+rVV10 is usually too narrow, so it needn't be nearer the real one than the gap without."], "caution": "Some of these results are doubtful; see the notes after them.", "structure": {"cell": {"a": 6.035}, "sites": [["Al", "4e", 0.2402, 0.2402, 0.2402], ["Sb", "3c", 0, 0.5, 0.5], ["As", "1a", 0, 0, 0]], "relaxed_in": "r²SCAN+rVV10", "starting_structure": "an ordered model of a disordered alloy, made by putting other elements into a structure from the Materials Project or the Crystallography Open Database and relaxing it with the learned potential PET-OMat"}, "values": {"filled_shells": {"Al 3p": {"electrons_per_atom": 1.9, "centre_eV": null, "lower_mark_eV": null, "upper_mark_eV": -1.0}, "Sb 5s": {"electrons_per_atom": 1.4, "centre_eV": -9.39, "lower_mark_eV": -10.2, "upper_mark_eV": -6.0}, "Sb 5p": {"electrons_per_atom": 3.7, "centre_eV": -2.48, "lower_mark_eV": -5.3, "upper_mark_eV": -0.7}, "As 4s": {"electrons_per_atom": 1.5, "centre_eV": -11.18, "lower_mark_eV": -11.5, "upper_mark_eV": -7.9}, "As 4p": {"electrons_per_atom": 3.8, "centre_eV": -3.04, "lower_mark_eV": -5.4, "upper_mark_eV": -1.3}}, "shares_within_0.3_eV_of_the_valence_band_top_percent": {"Sb 5p": 67, "Al 3p": 16, "As 4p": 14, "the rest": 3}, "shares_within_0.3_eV_of_the_conduction_band_bottom_percent": {"Al 3p": 37, "As 4s": 17, "Sb 5p": 5, "Sb 5s": 4, "As 4p": 3, "the rest": 34}, "shares_of_the_highest_filled_state_percent": {"Sb 5p": 70, "As 4p": 15, "Al 3p": 12, "the rest": 3}, "shares_of_the_lowest_empty_state_percent": {"Al 3p": 23, "As 4s": 22, "Sb 5p": 8, "the rest": 47}}, "ground_state": {"method": "r²SCAN+rVV10", "program": "our DFT code", "energy_above_hull_meV_per_atom": 25, "magnetic_order": "none"}, "notes_on_the_results": {"notes": ["Part of Al 3p lies far down, among the s bands, which pull its lower mark down to −10.0 eV, and can pull its centre too, which comes out at −3.82 eV, so neither is given as a value.", "The rest of the states lies in shells that aren't named, such as most elements' outer s, or in no orbital, as between the atoms. At the lowest empty state it is so large that the named shells are a poor description."]}, "run_times": {"this_property": ["Our DFT code, r²SCAN+rVV10 single point with density of states (8 atoms, 4×4×4 k-mesh, 9×9×9 k-mesh for the density of states): 9 s on 16 vCPUs (AMD EPYC)."]}}